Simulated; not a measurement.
{"formula": "Li7Nb8O24", "space_group": "P1", "property": "surface energy and band edges", "of": {"face": "(0 0 1)", "terminations": ["O, with O at 0.83 Å and O at 1.25 Å beneath it as cut", "O, with LiO at 0.59 Å, O at 0.81 Å and Nb at 1.16 Å beneath it as cut"]}, "method": {"name": "r²SCAN on a slab, with HSE06 for the band edges that are marked so", "program": "dft"}, "notes": ["The cut isn't flat, but goes round some atoms.", "The cut breaks 13.9 Li–O (2.01 to 2.35 Å) and 9.2 Nb–O (1.87 to 2.14 Å) bonds per nm², for the two new faces together.", "The slab's two sides differ, so its energy and stress are their means, and any pair of numbers is in the order of the terminations.", "The slab is bare and stoichiometric. A learned potential (PET-OMat) chose its cut and starting positions, from which r²SCAN relaxed it, with its middle held.", "The remaining notes are on the crystal's structure and ground state.", "Where the moments lie on non-metals, the gap in r²SCAN can be far narrower than a hybrid functional's.", "r²SCAN can choose the wrong magnetic order, or give one to a crystal that really has none."], "caution": "Some of these results are doubtful; see the notes after them.", "structure": {"cell": {"a": 7.524, "b": 9.14, "c": 13.611, "alpha": 90.1, "beta": 75.2, "gamma": 70.89}, "sites": [["Li", "1a", 0, 0, 0], ["Li", "1a", -0.0001, 0.5015, 0.4993], ["Li", "1a", 0.1276, 0.1263, 0.6286], ["Li", "1a", 0.1251, 0.6292, 0.1229], ["Li", "1a", 0.2466, 0.2593, 0.2531], ["Li", "1a", 0.2623, 0.7518, 0.7479], ["Li", "1a", 0.3673, 0.8811, 0.377], ["Li", "1a", 0.3796, 0.3793, 0.8738], ["Li", "1a", 0.4938, 0.0098, -0.0038], ["Li", "1a", 0.4925, 0.5184, 0.502], ["Li", "1a", 0.6269, 0.6227, 0.124], ["Li", "1a", 0.6116, 0.1341, 0.6318], ["Li", "1a", 0.8818, 0.3743, 0.876], ["Li", "1a", 0.8867, 0.878, 0.3785], ["Nb", "1a", 0.0046, 0.8464, 0.5741], ["Nb", "1a", 0.0076, 0.3505, 0.0737], ["Nb", "1a", 0.1353, 0.9804, 0.1966], ["Nb", "1a", 0.1344, 0.4837, 0.6989], ["Nb", "1a", 0.259, 0.1044, 0.821], ["Nb", "1a", 0.2602, 0.6051, 0.3203], ["Nb", "1a", 0.3752, 0.7324, 0.9485], ["Nb", "1a", 0.3729, 0.2353, 0.4558], ["Nb", "1a", 0.5065, 0.3577, 0.0699], ["Nb", "1a", 0.5077, 0.8552, 0.5717], ["Nb", "1a", 0.6429, 0.483, 0.696], ["Nb", "1a", 0.6274, 1.0112, 0.2071], ["Nb", "1a", 0.7582, 0.11, 0.8199], ["Nb", "1a", 0.7558, 0.6201, 0.3174], ["Nb", "1a", 0.8678, 0.2491, 0.4304], ["Nb", "1a", 0.8848, 0.7272, 0.9382], ["O", "1a", 0.0105, 0.6486, 0.6039], ["O", "1a", 0.0363, 0.6748, 0.803], ["O", "1a", 0.0537, 0.205, 0.964], ["O", "1a", 0.0765, 0.2206, 0.1721], ["O", "1a", 0.0816, 0.7471, 0.9988], ["O", "1a", 0.1122, 0.2757, 0.4042], ["O", "1a", 0.1294, 0.7828, 0.2337], ["O", "1a", 0.1414, 0.8034, 0.4328], ["O", "1a", 0.1777, 0.3294, 0.5881], ["O", "1a", 0.1963, 0.3448, 0.7964], ["O", "1a", 0.21, 0.8648, 0.6231], ["O", "1a", 0.2409, 0.3986, 0.0294], ["O", "1a", 0.2554, 0.908, 0.8588], ["O", "1a", 0.2667, 0.9303, 0.0576], ["O", "1a", 0.3027, 0.4547, 0.2145], ["O", "1a", 0.3154, 0.4721, 0.4226], ["O", "1a", 0.341, 0.9889, 0.2471], ["O", "1a", 0.3703, 0.5186, 0.6524], ["O", "1a", 0.3719, 0.0359, 0.4841], ["O", "1a", 0.3926, 0.0515, 0.6811], ["O", "1a", 0.4313, 0.5867, 0.839], ["O", "1a", 0.4313, 0.5964, 0.0491], ["O", "1a", 0.4641, 0.1166, 0.8719], ["O", "1a", 0.4914, 0.6517, 0.278], ["O", "1a", 0.5069, 0.1804, 0.3102], ["O", "1a", 0.5089, 0.1541, 0.1071], ["O", "1a", 0.5478, 0.7137, 0.4604], ["O", "1a", 0.5578, 0.7164, 0.6678], ["O", "1a", 0.5904, 0.2369, 0.4998], ["O", "1a", 0.6092, 0.7824, 0.9245], ["O", "1a", 0.622, 0.29, 0.7359], ["O", "1a", 0.6432, 0.3025, 0.931], ["O", "1a", 0.6873, 0.8239, 0.0937], ["O", "1a", 0.694, 0.8507, 0.2954], ["O", "1a", 0.7117, 0.3768, 0.1145], ["O", "1a", 0.7428, 0.8983, 0.5288], ["O", "1a", 0.7448, 0.4207, 0.3631], ["O", "1a", 0.7743, 0.4232, 0.5575], ["O", "1a", 0.8056, 0.9805, 0.7012], ["O", "1a", 0.8178, 0.9716, 0.9174], ["O", "1a", 0.8447, 0.4831, 0.7504], ["O", "1a", 0.8727, 0.0206, 0.1511], ["O", "1a", 0.8875, 0.5331, 0.9783], ["O", "1a", 0.8936, 0.5542, 0.1806], ["O", "1a", 0.9303, 0.0772, 0.3394], ["O", "1a", 0.9586, 0.098, 0.5412], ["O", "1a", 0.961, 0.6185, 0.3721], ["O", "1a", 0.9943, 0.1523, 0.7807]], "relaxed_in": "r²SCAN", "starting_structure": "a calculated one from the Materials Project", "slab": {"atoms": 156, "thickness_A": 26.2, "surface_cell": {"a": 7.52, "b": 9.14, "gamma": 70.9}}}, "values": {"mean_surface_energy_J_per_m2": null, "ionisation_energy_eV": null, "electron_affinity_eV": null}, "ground_state": {"method": "r²SCAN", "program": "dft", "energy_above_hull_meV_per_atom": 41, "magnetic_order": "ferromagnetic", "kind_of_order_is_decided_in_this_method": false}, "notes_on_the_results": {"notes": ["The slab, or the cell that it's set against, may not have kept the crystal's state of spins and orbitals. So its figures are unreliable, and none is given as a value.", "The remaining notes are on the crystal's structure and ground state.", "The magnetic order is undecided, since the lowest states are too close to rank with confidence."], "on_the_method": {"known_error": "None applies, since it gives no value."}}, "run_times": {"this_property": ["The learned potential PET-OMat, first guess at the structure, which DFT may not use (78 atoms): 40 s on 4 vCPUs (AMD EPYC).", "The learned potential PET-OMat, screening and relaxations of candidate slabs, 9 runs: from 9 s (at most 96 atoms) to 25 min (at most 200 atoms, 12 faces) on 16 vCPUs, summing to 59 min.", "r²SCAN single point, 23 runs (spin-polarised): from 41 s (78 atoms, 6 k-points, cell with vacuum) to 15 min (234 atoms, 6 k-points, cell with vacuum) on 16 vCPUs, summing to 2.3 h.", "r²SCAN single point, 16 runs (spin-polarised): from 6.0 min (78 atoms, 256 k-points) to 71 min (234 atoms, 32 k-points, cell with vacuum) on 32 vCPUs, summing to 8.0 h.", "r²SCAN relaxation in a fixed cell, 7 runs (spin-polarised, cell with vacuum): from 2.3 min (78 atoms, 6 k-points, 11 steps) to 45 min (234 atoms, 6 k-points, 34 steps) on 16 vCPUs, summing to 97 min.", "r²SCAN relaxation in a fixed cell (234 atoms, 15 k-points, spin-polarised, cell with vacuum, 26 steps): 81 min on 32 vCPUs (Intel Xeon).", "r²SCAN single point with band energies, 2 runs (spin-polarised): 41 s (78 atoms, 12 k-points, bands at 1 k-point) and 9.4 min (156 atoms, 16 k-points, bands at 17 k-points, cell with vacuum) on 16 vCPUs (AMD EPYC).", "r²SCAN single point with band energies (156 atoms, 48 k-points, bands at 17 k-points, spin-polarised, cell with vacuum): 22 min on 32 vCPUs (Intel Xeon).", "HSE06 single point with band energies (78 atoms, 6 k-points, bands at 1 k-point, spin-polarised): 1.8 min on 32 vCPUs (AMD EPYC).", "HSE06 single point, 2 runs (78 atoms, spin-polarised, cell with vacuum): 6.8 min (9 k-points) and 13 min (6 k-points) on 16 vCPUs.", "HSE06 single point (156 atoms, 6 k-points, spin-polarised, cell with vacuum): 38 min on 32 vCPUs (Intel Xeon).", "Together these used 420 vCPU-hours.", "These runs were for 9 cuts of its faces together."]}}